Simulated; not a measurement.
{"material": "MoTeSe on HfS₂", "family": "stacked monolayers of transition-metal dichalcogenides", "design": {"first": "HfS2", "second": "MoTeSe"}, "what": "The band offsets of one monolayer on another. The barrier for an electron is the second sheet's conduction edge less the first's, and for a hole the first's valence edge less the second's. Where a sheet's two faces are of different elements, the one named last faces the other sheet. A polar sheet's free structure may be given either way up. No sheet's stability was tested. Structures are Cartesian, in Å.", "method": "Each free sheet is relaxed in r²SCAN+rVV10 within its structure type, after a rough relaxation in PBEsol. Its band edges against the vacuum are HSE06's, with r²SCAN's shift by spin–orbit coupling. A slightly strained common cell, relaxed in r²SCAN+rVV10, adds the dipole that joining makes. It stands for a twisted or incommensurate stack, on which the spacing and binding depend. The sheets' mixing of states and screening of each other are left out, as are excitons, and an alloy is one ordered cell. All is in VASP, without spin polarisation.", "check_against_measurements": {"summary": "Five measured barriers for electrons, all between dichalcogenides of Mo, W or Pt, were missed by 0.07 eV on average, and the difference between two that share a sheet by 0.13 eV, against 0.29 for predicting no change. Three are differences of excitons' energies that neglect their binding, so are probably too small (Baranowski 2017, Catanzaro 2023, Zhao 2024), one is converted from a valence offset (Li 2021, with Goryca 2019's gaps), and the only one from tunnelling spectra was missed by 0.26 eV (Zhang 2025). No polar sheet, no sheet of Zr, Hf or Pd, and no gap or binding energy was checked.", "properties": {"barrier for electrons": {"bar": "missed, with only five measured junctions and four independent changes, where it asks for six of each (their error in a change was 0.13 eV, against 0.29 for predicting none)", "least_change_taken_as_resolved": "0.3 eV"}}, "failed": {"barrier for holes": "an error in a change of 1.12 eV, against a bar of 0.35 and 1.07 for predicting no change, mostly through three doubtful measurements among nine"}}, "first": {"name": "HfS2", "formula": "HfS2", "structure_type": "octahedra, like CdI₂", "edges_against_the_facing_vacuum_eV": {"r2SCAN": {"valence": -6.692, "conduction": -5.065}, "HSE06": {"valence": -6.999, "conduction": -4.911}, "HSE06_with_spin_orbit_shift": {"valence": -6.925, "conduction": -4.918}}, "edges_in_this_cell's_zone": ["Γ", "M"], "gap_eV": 2.007, "least_direct_gap_eV": 2.883, "vacuum_rise_from_far_to_facing_side_eV": 0.0, "before_relaxing": {"symbols": ["S", "Hf", "S"], "cell": [[3.6465, 0.0, 0.0], [-1.82325, 3.157962, 0.0], [0.0, 0.0, 16.877623]], "positions": [[-0.0, 2.105308, 7.0], [0.0, 0.0, 8.438812], [1.82325, 1.052654, 9.877623]]}, "relaxed": {"symbols": ["S", "Hf", "S"], "cell": [[3.628752, 0.0, 0.0], [-1.814376, 3.142591, 0.0], [0.0, 0.0, 16.875097]], "positions": [[-0.0, 2.095061, 7.0], [-0.0, 0.0, 8.437548], [1.814376, 1.04753, 9.875097]]}}, "second": {"name": "MoTeSe", "formula": "MoTeSe", "structure_type": "trigonal prisms, like MoS₂", "edges_against_the_facing_vacuum_eV": {"r2SCAN": {"valence": -5.721, "conduction": -4.343}, "HSE06": {"valence": -5.924, "conduction": -4.208}, "HSE06_with_spin_orbit_shift": {"valence": -5.808, "conduction": -4.215}}, "edges_in_this_cell's_zone": ["K", "K"], "gap_eV": 1.592, "least_direct_gap_eV": 1.592, "vacuum_rise_from_far_to_facing_side_eV": 0.82, "before_relaxing": {"symbols": ["Se", "Mo", "Te"], "cell": [[3.3536, 0.0, 0.0], [-1.6768, 2.904303, 0.0], [0.0, 0.0, 17.613473]], "positions": [[-0.0, 1.936202, 7.0], [0.0, 0.0, 8.674731], [-0.0, 1.936202, 10.613473]]}, "relaxed": {"symbols": ["Se", "Mo", "Te"], "cell": [[3.423682, 0.0, 0.0], [-1.711841, 2.964995, 0.0], [0.0, 0.0, 17.458476]], "positions": [[-0.0, 1.976664, 7.0], [-0.0, 0.0, 8.606471], [-0.0, 1.976664, 10.458476]]}}, "alignment": "type II, with electrons in HfS₂ and holes in MoTeSe, 0.95 eV apart", "barriers_from_first_into_second_eV": {"electron": 0.643, "hole": -1.058}, "stack": {"principal_strains": [[-0.009, -0.009], [0.0092, 0.0092]], "spacing_A": 3.366, "rigid_binding_meV_per_A2": 15.72, "rise_of_second_sheet_by_the_dipole_eV": -0.059, "before_relaxing": {"symbols": ["S", "Hf", "S", "S", "Hf", "S", "S", "Hf", "S", "S", "Hf", "S", "S", "Hf", "S", "S", "Hf", "S", "S", "Hf", "S", "S", "Hf", "S", "S", "Hf", "S", "S", "Hf", "S", "S", "Hf", "S", "S", "Hf", "S", "Se", "Mo", "Te", "Se", "Mo", "Te", "Se", "Mo", "Te", "Se", "Mo", "Te", "Se", "Mo", "Te", "Se", "Mo", "Te", "Se", "Mo", "Te", "Se", "Mo", "Te", "Se", "Mo", "Te", "Se", "Mo", "Te", "Se", "Mo", "Te", "Se", "Mo", "Te", "Se", "Mo", "Te"], "cell": [[12.457825, 0.0, 0.0], [-6.228913, 10.788793, 0.0], [0.0, 0.0, 23.672573]], "positions": [[-1.038152, 8.990661, 7.0], [-3.114457, 8.990661, 8.437548], [-2.076305, 7.192529, 9.875097], [-1.038152, 5.394397, 7.0], [-3.114457, 5.394397, 8.437548], [-2.076305, 3.596264, 9.875097], [2.076304, 7.192529, 7.0], [-0.0, 7.192529, 8.437548], [1.038152, 5.394397, 9.875097], [5.190761, 8.990661, 7.0], [3.114456, 8.990661, 8.437548], [4.152608, 7.192529, 9.875097], [2.076304, 3.596264, 7.0], [-0.0, 3.596264, 8.437548], [1.038152, 1.798132, 9.875097], [5.190761, 5.394397, 7.0], [3.114456, 5.394397, 8.437548], [4.152608, 3.596264, 9.875097], [-4.152608, 7.192529, 7.0], [6.228912, 7.192529, 8.437548], [7.267064, 5.394397, 9.875097], [2.076305, 0.0, 7.0], [0.0, 0.0, 8.437548], [-5.190761, 8.990661, 9.875097], [5.190761, 1.798132, 7.0], [3.114456, 1.798132, 8.437548], [4.152608, -0.0, 9.875097], [8.305217, 3.596264, 7.0], [6.228913, 3.596264, 8.437548], [7.267064, 1.798132, 9.875097], [8.305217, 0.0, 7.0], [6.228913, 0.0, 8.437548], [1.038151, 8.990661, 9.875097], [-1.038152, 1.798132, 7.0], [9.343369, 1.798132, 8.437548], [10.381521, -0.0, 9.875097], [7.018059, 5.702714, 13.214097], [7.497207, 7.639164, 14.820568], [7.018059, 5.702714, 16.672573], [7.976354, 2.383085, 13.214097], [8.455501, 4.319536, 14.820568], [7.976354, 2.383085, 16.672573], [2.705735, 9.85225, 13.214097], [9.413795, 0.999907, 14.820568], [2.705735, 9.85225, 16.672573], [3.664029, 6.532621, 13.214097], [4.143177, 8.469072, 14.820568], [3.664029, 6.532621, 16.672573], [4.622324, 3.212992, 13.214097], [5.101471, 5.149443, 14.820568], [4.622324, 3.212992, 16.672573], [-0.648295, 10.682157, 13.214097], [6.059765, 1.829814, 14.820568], [-0.648295, 10.682157, 16.672573], [0.31, 7.362528, 13.214097], [0.789147, 9.298979, 14.820568], [0.31, 7.362528, 16.672573], [1.268294, 4.042899, 13.214097], [1.747441, 5.97935, 14.820568], [1.268294, 4.042899, 16.672573], [2.226588, 0.723271, 13.214097], [2.705736, 2.659721, 14.820568], [2.226588, 0.723271, 16.672573], [-3.04403, 8.192435, 13.214097], [-2.564883, 10.128886, 14.820568], [-3.04403, 8.192435, 16.672573], [-2.085736, 4.872807, 13.214097], [-1.606589, 6.809257, 14.820568], [-2.085736, 4.872807, 16.672573], [11.330384, 1.553178, 13.214097], [-0.648294, 3.489629, 14.820568], [11.330384, 1.553178, 16.672573], [6.059765, 9.022342, 13.214097], [0.31, 0.17, 14.820568], [6.059765, 9.022342, 16.672573]]}, "relaxed": {"symbols": ["S", "Hf", "S", "S", "Hf", "S", "S", "Hf", "S", "S", "Hf", "S", "S", "Hf", "S", "S", "Hf", "S", "S", "Hf", "S", "S", "Hf", "S", "S", "Hf", "S", "S", "Hf", "S", "S", "Hf", "S", "S", "Hf", "S", "Se", "Mo", "Te", "Se", "Mo", "Te", "Se", "Mo", "Te", "Se", "Mo", "Te", "Se", "Mo", "Te", "Se", "Mo", "Te", "Se", "Mo", "Te", "Se", "Mo", "Te", "Se", "Mo", "Te", "Se", "Mo", "Te", "Se", "Mo", "Te", "Se", "Mo", "Te", "Se", "Mo", "Te"], "cell": [[12.457825, 0.0, 0.0], [-6.228913, 10.788793, 0.0], [0.0, 0.0, 23.704374]], "positions": [[-1.038902, 8.989324, 7.000637], [-3.114479, 8.991416, 8.453173], [-2.074012, 7.190188, 9.905029], [-1.036602, 5.393948, 7.00039], [9.343211, 5.395044, 8.45217], [10.381538, 3.592221, 9.90445], [2.07529, 7.194298, 7.000509], [-0.000347, 7.192395, 8.453267], [1.038052, 5.396762, 9.904863], [5.19075, 8.990185, 7.000148], [3.114484, 8.990229, 8.453292], [4.155878, 7.196667, 9.898934], [2.074262, 3.595043, 7.000198], [-0.000301, 3.595985, 8.45365], [1.036803, 1.79963, 9.907084], [5.19222, 5.394801, 7.000398], [3.113915, 5.393723, 8.451855], [4.149678, 3.598374, 9.896607], [-4.152575, 7.194344, 7.000407], [6.228544, 7.192826, 8.452438], [7.268248, 5.391869, 9.89439], [2.077709, 0.000574, 7.000176], [-4.9e-05, 0.000156, 8.453243], [7.270506, 8.990435, 9.903767], [5.189333, 1.799106, 7.00038], [3.114735, 1.798006, 8.453237], [4.149381, 9.1e-05, 9.905342], [8.304954, 3.593748, 7.000281], [6.229386, 3.596179, 8.452112], [7.263807, 1.796332, 9.900125], [8.307229, -0.000562, 7.000387], [6.229683, -0.000205, 8.452404], [1.038219, 8.991504, 9.906799], [-1.03879, 1.799068, 7.0], [9.343943, 1.798106, 8.453302], [10.382223, 0.000167, 9.906963], [7.016242, 5.705304, 13.278618], [7.496737, 7.640863, 14.865389], [7.01782, 5.702723, 16.704374], [7.979874, 2.385971, 13.272151], [8.456271, 4.320536, 14.865871], [7.976232, 2.383214, 16.704141], [2.704838, 9.851877, 13.265335], [9.414753, 0.999682, 14.863679], [2.705932, 9.852202, 16.703558], [3.660675, 6.529216, 13.273391], [4.142206, 8.468798, 14.864681], [3.664221, 6.532682, 16.704099], [4.625481, 3.209774, 13.276224], [5.100891, 5.149092, 14.866931], [4.622385, 3.213134, 16.704253], [-0.64533, 10.68203, 13.266829], [6.06135, 1.829105, 14.865828], [-0.64837, 10.682477, 16.703991], [0.308233, 7.361413, 13.264637], [0.789458, 9.298359, 14.864218], [0.310081, 7.362334, 16.703894], [1.269607, 4.040581, 13.26683], [1.746056, 5.978406, 14.864763], [1.268492, 4.043141, 16.703796], [2.228012, 0.720051, 13.265214], [2.705562, 2.658677, 14.864329], [2.226632, 0.723369, 16.703531], [-3.045178, 8.195005, 13.267154], [-2.564345, 10.129257, 14.864182], [-3.043918, 8.192276, 16.703941], [-2.085202, 4.876669, 13.268184], [-1.60685, 6.810158, 14.864664], [-2.085869, 4.872525, 16.703888], [11.329986, 1.554459, 13.263665], [-0.648417, 3.489517, 14.863316], [11.33023, 1.552967, 16.703481], [6.055072, 9.022511, 13.268473], [0.309793, 0.170358, 14.862778], [6.060014, 9.022525, 16.703833]]}}, "run_times": ["r²SCAN+rVV10 relaxation of a free sheet in VASP, on 9×9 k-points, 2 runs (3 atoms): 265 to 276 s each on 16 vCPUs (Intel Xeon).", "r²SCAN and HSE06 bands of a free sheet in VASP, on 18×18 k-points, 2 runs (3 atoms): 206 to 312 s each on 16 vCPUs (Intel Xeon).", "r²SCAN bands of a free sheet with spin–orbit coupling in VASP, on 36×36 k-points, 2 runs (3 atoms): 416 to 525 s each on 16 vCPUs (AMD EPYC, Intel Xeon).", "r²SCAN+rVV10 search for the stack's spacing in VASP, on 2×2 k-points (75 atoms): 1,040 s on 60 vCPUs (AMD EPYC).", "r²SCAN+rVV10 relaxation of the stack in VASP, on 2×2 k-points (75 atoms): 1,705 s on 60 vCPUs (AMD EPYC).", "r²SCAN+rVV10 energy and dipole of the stack in VASP, on 2×2 k-points (75 atoms): 799 s on 60 vCPUs (Intel Xeon).", "r²SCAN+rVV10 energy and dipole of the stack's lower sheet in VASP, on 2×2 k-points (36 atoms): 537 s on 60 vCPUs (Intel Xeon).", "r²SCAN+rVV10 energy and dipole of the stack's upper sheet in VASP, on 2×2 k-points (39 atoms): 553 s on 60 vCPUs (AMD EPYC)."]}